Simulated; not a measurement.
{"formula": "Ag5SbS4", "space_group": "Cmc2_1", "property": "relaxed structure and ground state", "method": {"name": "BLYP", "program": "dft", "in_general": "The crystal is relaxed with density functional theory in a plane-wave PAW code, using BLYP, a GGA functional, with spin. DFT starts from a learned potential's guess (PET-MAD or PET-OMat) where that lies near the starting structure, and from the starting structure too where the guess goes far. A few collinear magnetic orders are tried wherever a moment survives, and the relaxation keeps the starting symmetry unless such an order lowers it. All this is at 0 K, for perfectly ordered crystals, without zero-point energy, spin–orbit coupling, a Hubbard U or long-range dispersion forces."}, "values": {"volume_Å3_per_atom": 26.4, "density_g_per_cm3": 4.97, "formation_energy_eV_per_atom": -0.151, "band_gap_eV": 0.87, "least_direct_gap_eV": 0.88, "magnetic_order": "none"}, "structure": {"cell": {"a": 7.674, "b": 13.365, "c": 10.296}, "sites": [["Ag", "4a", 0, 0.1384, 0], ["Ag", "8b", 0.2275, 0.0952, 0.3502], ["Ag", "8b", 0.2075, 0.4153, 0.1693], ["Sb", "4a", 0, 0.3345, 0.5077], ["S", "4a", 0, -0.0277, 0.6925], ["S", "4a", 0, 0.4707, 0.9832], ["S", "8b", 0.2445, 0.2941, 0.3614]], "relaxed_in": "BLYP", "starting_structure": "a measured one from the Crystallography Open Database", "before_relaxation": {"space_group": "Cmc2_1", "cell": {"a": 7.833, "b": 12.458, "c": 8.527}, "sites": [["Ag", "4a", 0, 0.1451, 0], ["Ag", "8b", 0.1861, 0.0648, 0.3393], ["Ag", "8b", 0.1856, 0.3769, 0.1554], ["Sb", "4a", 0, 0.3309, 0.5687], ["S", "4a", 0, 0.0276, 0.6461], ["S", "4a", 0, 0.4858, 0.964], ["S", "8b", 0.2294, 0.267, 0.4008]]}}, "measured": ["Measured at an unlisted temperature: a = 7.833 Å, b = 12.458 Å and c = 8.527 Å (Leitl et al., Mineralogical Magazine, 2009; COD 9013429). The relaxed volume is 26.9% larger. In the measured cell, the relaxed fractional coordinates put the farthest atom 0.81 Å from its measured place. One Ag atom's 4 nearest S in the measured crystal lie at a mean of 2.68 Å, and in the relaxed one the same atoms lie at a mean of 3.03 Å. One Ag atom's 3 nearest Ag in the measured crystal lie at a mean of 2.96 Å, and in the relaxed one the same atoms lie at a mean of 3.30 Å. Either the calculation or the measurement may be at fault, since published coordinates are often much less sure than the cell."], "notes_on_the_results": {"notes": ["Relaxed Ag₅SbS₄: space group Cmc2_1, 20 atoms in the primitive cell, 26.40 Å³ per atom, 4.97 g/cm³", "Neighbours: Ag1 has 3 S (1 at 2.47 and 2 at 2.59 Å) [distorted AgS₃ trigonal plane]. Ag2 has 3 S (1 at 2.55, 1 at 2.65 and 1 at 2.66 Å) and 2 Ag at 3.08 and 3.33 Å [distorted AgS₃ trigonal plane]. Ag3 has 3 S (1 at 2.57, 1 at 2.60 and 1 at 2.71 Å) and 3 Ag (1 at 3.08, 1 at 3.18 and 1 at 3.33 Å). Sb has 3 S (2 at 2.47 and 1 at 2.61 Å) [SbS₃ trigonal pyramid]. S1 has 5 Ag (1 at 2.47, 2 at 2.55 and 2 at 2.71 Å). S2 has 4 Ag (2 at 2.60 and 2 at 2.65 Å) and 1 Sb at 2.61 Å. S3 has 1 Sb at 2.47 Å and 3 Ag (1 at 2.57, 1 at 2.59 and 1 at 2.66 Å). The shortest Ag–Sb distance is 3.85 Å.", "DFT ends in this structure from a learned potential's guess, which lay near the starting structure.", "Formation energy: −0.151 eV per atom, from fcc Ag (space group Fm-3m), rhombohedral Sb (space group R-3m) and orthorhombic S₈ (space group Fddd).", "Magnetism: no moments survive from a start with parallel spins.", "Band gap (BLYP): 0.87 eV, indirect, from a point near k = (0, 0.25, 0) to Γ. At their nearest, the two edges' k-points lie 0.12 Å⁻¹ apart. The least direct gap is 0.88 eV, at a point near k = (0, 0.13, 0). Here k is in the reciprocal axes of the conventional cell."]}, "run_times": {"this_calculation": ["BLYP single point, 3 runs (20 atoms): from 35 s (3×3×3 k-mesh, spin-polarised) to 83 s (128 k-points) on 4 vCPUs (Intel Xeon), summing to 3.1 min.", "BLYP relaxation, 2 runs (20 atoms, 48 k-points): 14 s (2 steps) and 26 s (10 steps) on 16 vCPUs.", "BLYP single point with band energies (20 atoms, 48 k-points, bands at 67 k-points): 48 s on 16 vCPUs (AMD EPYC).", "BLYP single point with band energies, 2 runs (20 atoms, 48 k-points): 44 s (bands at 20 k-points) and 61 s (bands at 11 k-points) on 4 vCPUs (Intel Xeon).", "Together these used 43 vCPU-minutes."]}}